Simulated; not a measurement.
{"material": "bilayer Hf₂PTe₂", "family": "van der Waals bilayers", "design": {"layer": "Hf2PTe2"}, "joint": "bilayer Hf₂PTe₂", "method": "Two layers in vacuum, at 0 K, with their atoms and lattice relaxed in r²SCAN+rVV10 (PAW, 500 eV, and 700 eV for the lattice). They are also pressed up to 1.2 Å closer and relaxed again, and the lower minimum is kept. Stiffnesses are those between the layers' centres of mass, with each plane of atoms free to move as a whole, and that for shear is the mean of two directions. The parted layers keep the joint's lattice. Where a crystal has two unlike gaps that alternate, only one is calculated. Band gaps are found on a k-mesh, where any spin–orbit shift is r²SCAN's, and any shift to HSE06 is interpolated from a mesh that may be coarser. Energies and forces have no spin–orbit coupling or dipole correction. No other stacking, magnetic order or charge-density wave is sought.", "check_against_measurements": {"summary": "Against the shear modes of few-layer graphene, hBN and 18 stacks of chalcogenides, measured by Raman scattering or pump and probe, the mean shear stiffness was 38% off in a change between two of them, and it met the check's bar only without Bi₂Te₃ (Zhao et al., 2014), which had been set aside beforehand. It was too low in every case, and by 26 to 62% in the tellurides, among them MnBi₂Te₄ (Bartram et al., 2022), the only magnet or ternary, and one crystal's softer direction was threefold off (Froehlicher et al., 2017). Against breathing modes the normal stiffness was too low in 17 of 20 crystals, and most of its error is from Bi₂Te₃ and MnBi₂Te₄, whose measurements others contradict. The gap was 0.15 Å wider on average than 26 bulk crystals' (Crystallography Open Database), or 0.08 Å without the four whose outermost atoms are pnictogens. The work of separation missed its bar, and at 0.19 J/m² off in a change did no better than predicting none.", "properties": {"shear stiffness": {"bar": "met", "least_change_taken_as_resolved": "40%"}, "normal stiffness": {"bar": "missed, with an error in a change of 76% on all 20 crystals, against a bar of 28%, and 104% for predicting no change", "least_change_taken_as_resolved": "80%"}, "gap between the layers": {"bar": "missed, with an error in a change of 0.33 Å, against a bar of 0.15, and 0.64 for predicting no change", "least_change_taken_as_resolved": "0.35 Å"}}, "failed": {"work of separation": "an error in a change of 0.19 J/m², against a bar of 0.10 and 0.19 for predicting no change"}}, "start": "The layers began as they lie in a library's structure of the crystal, which a learned potential had relaxed. The library doesn't list that structure as measured. Their gap began at 4.03 Å. Once relaxed, they were pressed 1.2 Å closer and relaxed again, which led to the same energy, within 0.002 J/m².", "spins": "The calculation has no spin polarisation.", "k_mesh": [16, 16], "values": {"normal_stiffness_GPa_per_nm": 49.9, "breathing_mode_per_cm": 18.2, "breathing_mode_share_of_rigid_motion": 1.0, "shear_stiffness_GPa_per_nm": 17.3, "shear_modes_per_cm": [10.7, 10.7], "gap_between_outermost_nuclei_angstrom": 3.353, "nearest_atoms": "Te–Te", "nearest_distance_angstrom": 4.01, "work_of_separation_J_per_m2": 0.349, "rigid_pull_angstrom_and_J_per_m2": [[-0.3675, 0.0499], [-0.1875, 0.0111], [-0.0075, 0.0], [0.1725, 0.0069], [0.3525, 0.0249], [0.5325, 0.0488], [0.7125, 0.0753], [0.8925, 0.1022], [1.0725, 0.128]], "one_layer_as_it_lies_in_the_joint": {"method": "r²SCAN+rVV10 without spin–orbit coupling", "band_gap_eV": 0}, "bilayer": {"method": "r²SCAN+rVV10 without spin–orbit coupling", "band_gap_eV": 0}}, "structure_before_relaxing": {"lattice_angstrom": [[3.8171, 0.0, 0.0], [-1.9085, 3.3057, 0.0], [0.0, 0.0, 32.4]], "symbols": ["Hf", "Hf", "Te", "P", "Te", "Hf", "Hf", "Te", "P", "Te"], "positions_angstrom": [[0.0, 0.0, 9.494], [1.909, 1.102, 12.313], [1.909, 1.102, 7.622], [0.0, 2.204, 10.904], [0.0, 0.0, 14.185], [1.909, 1.102, 20.087], [0.0, 2.204, 22.906], [0.0, 2.204, 18.215], [0.0, 0.0, 21.496], [1.909, 1.102, 24.778]], "layer": [0, 0, 0, 0, 0, 1, 1, 1, 1, 1]}, "structure": {"lattice_angstrom": [[3.8054, 0.0, 0.0], [-1.9027, 3.2956, 0.0], [0.0, 0.0, 32.4]], "symbols": ["Hf", "Hf", "Te", "P", "Te", "Hf", "Hf", "Te", "P", "Te"], "positions_angstrom": [[0.0, 0.0, 9.841], [1.903, 1.099, 12.679], [1.903, 1.099, 7.991], [0.0, 2.197, 11.258], [0.0, 0.0, 14.527], [1.903, 1.099, 19.728], [0.0, 2.197, 22.567], [0.0, 2.197, 17.88], [0.0, 0.0, 21.149], [1.903, 1.099, 24.417]], "layer": [0, 0, 0, 0, 0, 1, 1, 1, 1, 1]}, "run_times": ["r²SCAN+rVV10 relaxation of the lattice in the DFT code, 2 runs (10 atoms): 74 to 84 s each on 16 vCPUs (AMD EPYC, Intel Xeon).", "r²SCAN+rVV10 relaxation (10 atoms): 7 s on 16 vCPUs (AMD EPYC).", "r²SCAN+rVV10 relaxation, 2 runs (5 atoms): 45 to 46 s each on 4 vCPUs (Intel Xeon).", "r²SCAN+rVV10 single points, 6 runs (10 atoms): 81 to 308 s each on 16 vCPUs (AMD EPYC).", "r²SCAN+rVV10 band edges, 2 runs (5 to 10 atoms): 20 to 26 s each on 16 vCPUs (Intel Xeon)."]}